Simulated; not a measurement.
{"formula": "BeGeP2", "space_group": "I-42d", "property": "Bader charges", "method": {"name": "r²SCAN, with Bader's analysis of the density", "program": "our DFT code", "known_error": "In our tests on over 100 crystals, our DFT code's and VASP's mean charges of an element differed by 0.01 e in the median, and by about 0.3 e at most, in perchlorates, where our DFT code's match a calculation with all the electrons."}, "notes": ["A Bader charge is not an oxidation state: in a salt it's usually smaller, and in an alloy it also counts how the atoms share the space.", "Our own script averages the atoms' charges, and gives any maximum of the density on a bond between two like atoms of a non-metal or metalloid to those atoms.", "The remaining notes are on the crystal's structure and ground state.", "The gap in r²SCAN is typically 20 to 30% too narrow, by our tests."], "structure": {"cell": {"a": 5.185, "c": 10.398}, "sites": [["Be", "4a", 0, 0, 0], ["Ge", "4b", 0, 0, 0.5], ["P", "8d", 0.2245, 0.25, 0.125]], "relaxed_in": "r²SCAN", "starting_structure": "a calculated one from the Materials Project"}, "values": {"mean_charges_e": {"Be": 1.6, "Ge": 0.75, "P": -1.17}, "mean_basin_volumes_Å3": {"Be": 2.3, "Ge": 16.1, "P": 25.7}}, "ground_state": {"method": "r²SCAN", "program": "our DFT code", "energy_above_hull_meV_per_atom": 0, "magnetic_order": "none"}, "run_times": {"this_property": ["Our DFT code, r²SCAN single point with Bader charges (8 atoms, 245 k-points): 8 s on 4 vCPUs (AMD EPYC)."]}}